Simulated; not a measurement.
{"formula": "K5AsS4Cl2", "space_group": "Amm2", "property": "relaxed structure and formation energy", "method": {"name": "r²SCAN+rVV10", "program": "dft"}, "notes": ["A learned potential took the relaxation's first steps, and DFT finished it. No distortion of lower symmetry was looked for, except any that an order of spins or orbitals brings, so the crystal may be unstable against one.", "The hull is built from a list of measured and predicted phases of these elements, in the same method. Most of those were relaxed by a learned potential and then loosely by DFT, which in a few left the potential's cell as it was.", "A label such as K1 counts that element's sites, in the structure's order.", "Our list of phases has no other structure of this formula, so none was compared.", "The gap in r²SCAN+rVV10 is typically 20 to 30% too narrow, by our tests."], "values": {"formation_energy_eV_per_atom": -1.407, "energy_above_hull_meV_per_atom": 60, "cohesive_energy_eV_per_atom": 3.29, "band_gap_eV": 2.46, "gap_is_direct": true, "least_direct_gap_eV": 2.46, "density_g_per_cm3": 2.13, "volume_Å3_per_atom": 30.54, "magnetic_order": "none", "dimensions_of_bonding": 3, "is_polar": true, "nearest_neighbours_Å": {"As–S": 2.17, "K–S": 3.08, "K–Cl": 3.1}, "neighbours": {"K1": "2 S at 3.09 Å and 4 Cl (2 at 3.10 and 2 at 3.34 Å)", "K2": "4 S at 3.08 to 3.41 Å and 2 Cl at 3.10 and 3.14 Å", "As": "4 S (2 at 2.17 and 2 at 2.18 Å) [AsS₄ tetrahedron]", "S1": "1 As at 2.18 Å and 5 K (1 at 3.09, 2 at 3.38 and 2 at 3.41 Å)", "S2": "1 As at 2.17 Å and 4 K (2 at 3.08 and 2 at 3.21 Å)", "Cl": "6 K (3 at 3.10, 2 at 3.14 and 1 at 3.34 Å)"}, "shortest_distances_of_other_pairs_Å": {"K–K": 3.9}, "lowest_mixture_of_other_formulas": [{"formula": "K3AsS4", "space_group": "Pnma", "share_of_atoms": 0.667, "formation_energy_eV_per_atom": -1.056, "structure_is_from": "the Materials Project"}, {"formula": "KCl", "space_group": "Fm-3m", "share_of_atoms": 0.333, "formation_energy_eV_per_atom": -2.288, "structure_is_from": "the Materials Project"}], "energy_above_that_mixture_meV_per_atom": 60}, "structure": {"cell": {"a": 9.391, "b": 10.466, "c": 7.457}, "sites": [["K", "2a", 0, 0, 0], ["K", "8f", 0.2585, 0.1947, 0.4895], ["As", "2b", 0.5, 0, 0.965], ["S", "4c", 0.3109, 0, 0.1346], ["S", "4e", 0.5, 0.1658, 0.791], ["Cl", "4d", 0, 0.2318, 0.742]], "relaxed_in": "r²SCAN+rVV10", "before_relaxation": {"source": "a calculated one from the Alexandria database", "space_group": "Amm2", "cell": {"a": 9.436, "b": 11.001, "c": 7.605}, "sites": [["K", "2a", 0, 0, 0], ["K", "8f", 0.2597, 0.1982, 0.4982], ["As", "2b", 0.5, 0, 0.9813], ["S", "4c", 0.3099, 0, 0.1488], ["S", "4e", 0.5, 0.159, 0.8066], ["Cl", "4d", 0, 0.2252, 0.751]]}}, "notes_on_the_results": {"notes": ["The formation energy is relative to bcc K, grey As, orthorhombic S₈ and Cl₂ molecules.", "No moments survive from a start with parallel spins.", "The band gap is direct, at the zone-boundary point k = (0, 1, 0). The valence bands are as high at the zone-boundary point k = (0.5, 1, 0), to within 0.01 eV. Here k is in the reciprocal axes of the conventional cell."], "on_the_method": {"known_error": "On compounds with a large volume per atom in our tests, it missed measured formation enthalpies by 0.06 eV per atom and volumes by 1.7% on average. Its competing phases and elements may have used any of our builds. Put on one zero, their energies agreed within 0.13 meV per atom in nine of ten, but about one magnetic run in fifty ended in another state."}}, "run_times": {"relaxation_and_ground_state": ["The learned potential PET-MAD, first guess at the structure, which DFT may not use (12 atoms): 16 s on 4 vCPUs (Intel Xeon).", "r²SCAN+rVV10 single point, 2 runs (12 atoms): 16 s (100 k-points) and 38 s (32 k-points, spin-polarised) on 4 vCPUs (Intel Xeon).", "r²SCAN+rVV10 relaxation (12 atoms, 32 k-points, 5 steps): 5 s on 16 vCPUs (AMD EPYC).", "r²SCAN+rVV10 single point with band energies (12 atoms, 32 k-points, bands at 55 k-points): 9 s on 16 vCPUs (Intel Xeon).", "r²SCAN+rVV10 single point with band energies (12 atoms, 32 k-points, bands at 15 k-points): 23 s on 4 vCPUs (Intel Xeon).", "Together these used 9.9 vCPU-minutes."]}}